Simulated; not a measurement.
{"material": "amorphous SiO₂/largely crystalline HfO₂ with an oxide layer of 75% Li and 25% Al", "family": "dipole layers between amorphous silica and largely crystalline hafnia", "design": {"dopant": "Al", "codopant": "Li", "share": 75}, "added_cations_1e14_per_cm2": {"Al": 1.81, "Li": 5.44}, "method": "Learned potentials made this structure. NEP89 quenched the two films, and PET-MAD relaxed them, and then, with every mass set to 25 u, melted the middle of the stack at 5000 K, held it at 3200 K for 4.5 ps, cooled it to 1400 K in 9 ps and then to 100 K, and relaxed it. r²SCAN at 500 eV (PAW, Γ point, dipole correction) then relaxed it for up to 12 steps, towards 0.12 eV/Å. Atoms tagged 0 stayed where the potentials put them, and those tagged 2 moved as one body. The undoped stacks' and crystalline oxides' values were calculated beforehand in the DFT code, with the same PAW files. A threshold shift is the vacuum step of a blank, which is the same stack with a layer of HfO₂, less this stack's.", "check_against_measurements": "This method missed its check: for six elements, differences between mean shifts were 0.32 V off, where 0.25 was allowed and predicting no change gives 0.44. That supports a large change's direction, and not its size. The other quantities are unchecked. Measured with Al alone, in other stacks: +40 mV for each 10¹⁴/cm² (Suarez-Segovia et al., IEEE Electron Device Letters), and +0.12 V for 0.56 nm of its oxide (Zheng et al., IEEE Transactions on Electron Devices, 2022). No measured shift was compared for Li.", "limits": "There is no silicon channel, gate metal or fixed charge, and the layer was put at the interface by hand. The potentials have no explicit long-range electrostatics. PET-MAD's energies favour large dipoles more than r²SCAN's do, so it probably exaggerates differences between layers. The slab's free faces can set its gap. The melt's height is fixed by an assumed volume for each oxide, which the added thickness mostly repeats.", "note": "This is one small glass. Its step scatters from glass to glass by 0.6 to 1.2 V, depending on the layer, so only the mean of many is a prediction. A state's shares are as the DFT code divides it among the atoms, and another division would give other shares.", "zero_of_the_shifts": "The blank only adds HfO₂ to HfO₂, which should shift nothing, yet its vacuum step lies 0.26 ± 0.05 V from that of the stack with no layer, for an unknown cause. So the zero of these shifts is unsure by about that much, and those from the blank were mostly more negative than the measured ones.", "threshold_shift_of_all_cells_V": {"mean": -0.633, "standard_error": 0.081, "cells": 126, "mean_from_the_stack_with_no_layer": -0.372}, "r2SCAN": {"vacuum_step_hafnia_less_silica_eV": -1.376, "slab_gap_eV": 4.039, "highest_filled_state_shares": {"O": 0.92, "Si": 0.0, "Hf": 0.05, "Al": 0.0, "Li": 0.03}, "lowest_empty_state_shares": {"O": 0.39, "Si": 0.0, "Hf": 0.6, "Al": 0.0, "Li": 0.0}, "threshold_shift_V": 0.46, "largest_force_left_eV_per_angstrom": 0.086, "dopants": {"Al": {"effective_coordination_number": 3.93, "oxygen_bond_angstrom": 1.741, "share_of_its_oxygens_on_Si": 0.88, "share_of_its_oxygens_on_Hf": 0.25}, "Li": {"effective_coordination_number": 3.23, "oxygen_bond_angstrom": 2.0, "share_of_its_oxygens_on_Si": 0.61, "share_of_its_oxygens_on_Hf": 0.5}}, "Si_O_Si_bridges": 40, "oxygens_on_one_Si": 16, "O_O_bonds": 0}, "structure_from_the_learned_potentials": {"cell_angstrom": [10.5, 10.5, 28.0], "elements": "O O O O O O O O O O Si O O Si O Si O Si Si Si O O Si O Si Si O O O O O O O O O Si Si Si Si O O O O Si Si Si Si O O O O O O Si O Si Si Si O Si Si O O O Si O O O O O O O O O Hf O O Hf O O O O Hf Hf O Hf Hf O O O O O O O Hf Hf Hf O O O Hf O O O O Hf O O O O O Hf Hf O O O O Hf O O O Hf Hf O O Hf Hf O O O Hf O Hf O O Hf Hf O Hf O Hf O O O O Al Li Li Al Li O O O O Li O Li Li", "tags": "11111101011001100110110011000111111010000000110010101101010001010100000021221212222211112112111112211221111222121222221121212211222221111121221111111111111111", "positions_angstrom": [[3.258, 4.473, 12.278], [4.47, 6.964, 12.764], [9.28, 10.216, 10.878], [1.237, 0.439, 10.052], [9.937, 4.958, 11.157], [9.906, 9.652, 14.896], [4.453, 9.65, 6.853], [8.27, 3.165, 12.361], [8.537, 1.467, 6.404], [8.27, 6.897, 10.872], [4.447, 5.505, 11.97], [7.376, 3.233, 5.091], [0.946, 4.693, 7.093], [3.426, 2.866, 12.374], [6.088, 0.26, 10.814], [6.876, 3.673, 9.014], [5.668, 2.308, 6.616], [5.365, 0.648, 12.277], [1.185, 2.039, 10.325], [7.638, 4.477, 6.132], [7.584, 4.631, 10.046], [7.026, 2.11, 9.452], [7.037, 1.801, 5.876], [3.736, 7.984, 8.912], [9.8, 3.576, 12.035], [10.287, 10.236, 9.67], [4.227, 7.091, 6.505], [0.634, 2.072, 6.684], [2.06, 8.692, 6.986], [9.43, 7.94, 12.898], [5.781, 4.685, 12.174], [4.16, 5.877, 10.419], [5.991, 1.034, 13.714], [10.208, 2.431, 10.911], [1.114, 10.274, 16.917], [10.15, 5.696, 7.117], [8.112, 7.115, 12.494], [1.544, 3.213, 7.422], [5.978, 0.838, 9.263], [6.539, 0.26, 5.499], [0.088, 8.867, 8.818], [5.784, 6.479, 8.482], [7.687, 3.846, 7.63], [4.573, 2.698, 7.742], [5.368, 8.23, 12.243], [4.837, 7.078, 9.626], [0.469, 8.68, 7.236], [9.09, 5.178, 5.991], [5.587, 8.053, 10.653], [5.279, 3.87, 8.657], [4.609, 9.658, 12.595], [10.352, 9.984, 6.461], [2.125, 2.323, 11.59], [0.407, 0.248, 15.518], [9.738, 0.863, 8.591], [1.512, 6.568, 15.222], [5.798, 6.813, 6.874], [8.886, 5.608, 10.107], [4.536, 1.378, 8.698], [9.944, 0.983, 6.991], [3.575, 8.362, 7.323], [6.883, 8.183, 12.826], [6.461, 5.6, 6.045], [0.212, 3.584, 13.34], [6.073, 9.755, 6.716], [4.603, 1.975, 11.714], [9.519, 5.755, 8.61], [6.605, 8.215, 6.564], [3.15, 3.108, 7.081], [6.627, 10.364, 8.132], [1.504, 2.949, 9.01], [10.481, 7.232, 6.719], [4.682, 1.364, 21.092], [1.811, 6.732, 16.798], [1.179, 8.085, 22.481], [1.177, 9.339, 20.898], [8.231, 6.602, 18.017], [6.428, 5.5, 21.381], [6.738, 2.795, 18.816], [1.182, 6.613, 21.093], [6.428, 4.125, 22.851], [8.176, 9.341, 20.898], [9.929, 5.502, 21.381], [4.681, 2.833, 22.483], [4.735, 3.452, 16.913], [0.857, 3.296, 18.999], [1.463, 2.608, 14.594], [9.938, 5.11, 19.331], [8.179, 6.616, 21.091], [6.681, 3.646, 14.752], [2.26, 2.827, 16.332], [1.182, 4.087, 20.901], [1.032, 4.569, 17.57], [6.476, 0.235, 19.315], [4.716, 6.753, 18.369], [1.153, 9.452, 18.714], [2.972, 4.716, 16.752], [2.931, 1.686, 22.909], [2.929, 4.126, 22.859], [10.35, 7.897, 18.553], [8.055, 4.398, 18.659], [9.924, 1.687, 22.908], [2.931, 6.937, 22.909], [6.18, 5.276, 19.209], [4.524, 6.1, 16.598], [8.166, 8.424, 18.824], [10.294, 6.639, 15.358], [6.428, 9.377, 22.856], [8.18, 1.368, 21.082], [4.679, 6.615, 21.09], [2.875, 0.098, 19.268], [9.927, 0.251, 21.382], [4.766, 3.425, 18.919], [6.428, 6.934, 22.908], [9.929, 6.936, 22.907], [4.685, 9.34, 20.896], [4.676, 4.088, 20.9], [2.929, 0.251, 21.381], [6.105, 8.24, 18.605], [9.466, 2.608, 18.677], [1.178, 1.363, 21.098], [4.706, 9.89, 18.566], [4.681, 8.085, 22.481], [10.036, 0.055, 19.302], [2.929, 9.378, 22.85], [8.179, 2.835, 22.477], [5.727, 2.043, 15.562], [7.4, 1.669, 16.49], [8.179, 4.093, 20.895], [6.434, 1.684, 22.906], [8.178, 8.085, 22.482], [9.928, 4.128, 22.852], [6.431, 0.248, 21.38], [3.457, 5.205, 18.926], [8.788, 4.552, 16.813], [10.209, 6.15, 17.451], [8.051, 1.123, 18.294], [8.266, 9.772, 17.512], [1.179, 2.836, 22.485], [4.714, 0.599, 16.978], [2.93, 5.498, 21.386], [9.924, 9.378, 22.853], [3.422, 8.287, 18.41], [2.817, 2.711, 18.936], [10.288, 1.744, 15.6], [10.329, 8.1, 14.324], [2.654, 9.518, 13.816], [2.908, 1.386, 17.364], [7.111, 4.222, 13.153], [8.486, 1.486, 10.719], [3.416, 2.511, 13.939], [7.912, 5.803, 13.417], [1.619, 7.859, 14.235], [2.133, 5.116, 14.886], [8.765, 2.866, 15.77], [1.612, 0.534, 14.423], [9.027, 9.78, 12.592], [7.504, 5.273, 15.548]]}, "structure_after_r2SCAN": {"cell_angstrom": [10.5, 10.5, 28.0], "elements": "O O O O O O O O O O Si O O Si O Si O Si Si Si O O Si O Si Si O O O O O O O O O Si Si Si Si O O O O Si Si Si Si O O O O O O Si O Si Si Si O Si Si O O O Si O O O O O O O O O Hf O O Hf O O O O Hf Hf O Hf Hf O O O O O O O Hf Hf Hf O O O Hf O O O O Hf O O O O O Hf Hf O O O O Hf O O O Hf Hf O O Hf Hf O O O Hf O Hf O O Hf Hf O Hf O Hf O O O O Al Li Li Al Li O O O O Li O Li Li", "tags": "11111101011001100110110011000111111010000000110010101101010001010100000021221212222211112112111112211221111222121222221121212211222221111121221111111111111111", "positions_angstrom": [[3.334, 4.458, 12.274], [4.548, 6.95, 12.781], [9.292, 10.24, 10.885], [1.256, 0.428, 10.038], [9.98, 4.965, 11.155], [10.148, 9.625, 14.583], [4.453, 9.65, 6.853], [8.342, 3.166, 12.329], [8.537, 1.467, 6.404], [8.254, 6.886, 10.8], [4.518, 5.495, 11.981], [7.376, 3.233, 5.091], [0.946, 4.693, 7.093], [3.468, 2.853, 12.407], [6.1, 0.229, 10.782], [6.876, 3.673, 9.014], [5.668, 2.308, 6.616], [5.458, 0.623, 12.256], [1.239, 2.024, 10.323], [7.638, 4.477, 6.132], [7.618, 4.591, 10.058], [7.02, 2.108, 9.454], [7.037, 1.801, 5.876], [3.736, 7.984, 8.912], [9.871, 3.573, 12.026], [10.293, 10.239, 9.67], [4.227, 7.091, 6.505], [0.634, 2.072, 6.684], [2.06, 8.692, 6.986], [9.528, 7.946, 12.718], [5.858, 4.691, 12.223], [4.215, 5.871, 10.437], [6.233, 0.998, 13.615], [10.276, 2.428, 10.92], [1.417, 10.069, 16.597], [10.15, 5.696, 7.117], [8.188, 7.139, 12.411], [1.544, 3.213, 7.422], [5.978, 0.838, 9.263], [6.539, 0.26, 5.499], [0.088, 8.867, 8.818], [5.784, 6.479, 8.482], [7.687, 3.846, 7.63], [4.573, 2.698, 7.742], [5.432, 8.216, 12.247], [4.844, 7.085, 9.627], [0.469, 8.68, 7.236], [9.09, 5.178, 5.991], [5.593, 8.066, 10.651], [5.279, 3.87, 8.657], [4.692, 9.653, 12.625], [10.352, 9.984, 6.461], [2.216, 2.312, 11.553], [0.625, 0.176, 15.312], [9.738, 0.863, 8.591], [1.778, 6.56, 14.911], [5.798, 6.813, 6.874], [8.907, 5.583, 10.1], [4.536, 1.378, 8.698], [9.944, 0.983, 6.991], [3.575, 8.362, 7.323], [6.959, 8.18, 12.793], [6.461, 5.6, 6.045], [0.264, 3.552, 13.358], [6.073, 9.755, 6.716], [4.667, 1.959, 11.792], [9.519, 5.755, 8.61], [6.605, 8.215, 6.564], [3.15, 3.108, 7.081], [6.627, 10.364, 8.132], [1.504, 2.949, 9.01], [10.481, 7.232, 6.719], [5.168, 1.346, 20.795], [2.21, 6.891, 16.421], [1.666, 8.067, 22.184], [1.663, 9.32, 20.601], [8.681, 6.63, 17.589], [6.915, 5.482, 21.084], [7.205, 2.794, 18.457], [1.668, 6.595, 20.796], [6.914, 4.107, 22.554], [8.662, 9.322, 20.601], [10.416, 5.484, 21.084], [5.168, 2.815, 22.186], [4.922, 3.356, 16.64], [1.422, 3.206, 18.578], [1.53, 2.686, 14.679], [10.312, 5.173, 19.061], [8.665, 6.598, 20.794], [7.045, 3.658, 14.759], [2.161, 2.831, 16.579], [1.669, 4.069, 20.604], [1.749, 4.925, 17.738], [6.962, 0.229, 19.02], [5.301, 6.729, 18.07], [1.608, 9.417, 18.438], [3.424, 4.829, 16.535], [3.418, 1.667, 22.612], [3.415, 4.108, 22.562], [10.787, 7.872, 18.402], [8.569, 4.375, 18.359], [10.411, 1.669, 22.611], [3.418, 6.919, 22.612], [6.72, 5.289, 18.929], [4.961, 6.1, 16.289], [8.652, 8.389, 18.539], [10.586, 6.636, 15.118], [6.915, 9.359, 22.56], [8.666, 1.35, 20.786], [5.166, 6.597, 20.793], [3.322, 0.043, 18.951], [10.413, 0.233, 21.085], [5.239, 3.4, 18.663], [6.914, 6.916, 22.611], [10.416, 6.918, 22.61], [5.172, 9.322, 20.599], [5.163, 4.07, 20.603], [3.415, 0.233, 21.084], [6.61, 8.249, 18.328], [9.946, 2.62, 18.433], [1.665, 1.345, 20.801], [5.181, 9.838, 18.333], [5.167, 8.066, 22.184], [10.551, 0.082, 19.003], [3.416, 9.36, 22.553], [8.666, 2.817, 22.18], [6.102, 1.977, 15.443], [7.798, 1.553, 16.241], [8.666, 4.074, 20.598], [6.92, 1.666, 22.609], [8.665, 8.067, 22.185], [10.414, 4.11, 22.556], [6.918, 0.23, 21.084], [4.065, 5.195, 18.622], [9.434, 4.498, 16.55], [10.712, 6.191, 17.254], [8.57, 1.105, 18.021], [8.8, 9.747, 17.25], [1.666, 2.818, 22.188], [5.122, 0.586, 16.769], [3.417, 5.48, 21.089], [10.411, 9.36, 22.556], [3.966, 8.205, 18.155], [3.385, 2.644, 18.856], [10.449, 1.627, 15.565], [10.569, 8.059, 14.04], [2.821, 9.578, 13.627], [3.417, 1.431, 17.247], [7.238, 4.261, 13.14], [8.528, 1.514, 10.718], [3.45, 2.571, 13.992], [8.071, 5.828, 13.351], [1.841, 7.782, 13.833], [2.295, 5.019, 14.766], [8.956, 2.865, 15.449], [1.786, 0.633, 14.247], [9.1, 9.826, 12.638], [8.24, 5.428, 15.334]]}, "run_times": ["melt and quench of 2 cells with the learned potential PET-MAD, 64 runs (158 atoms): 1,994 to 8,509 s each on 4 vCPUs (AMD EPYC, Intel Xeon).", "r²SCAN relaxation, 126 runs (158 atoms): 89 to 1,089 s each on 16 vCPUs (AMD EPYC, Intel Xeon).", "HSE06 single point, 4 runs (158 atoms): 384 to 628 s each on 16 vCPUs (AMD EPYC, Intel Xeon)."]}